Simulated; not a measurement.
{"formula": "Ca2IrPtGe4", "space_group": "Amm2", "property": "orbital make-up of the electronic states", "method": {"name": "r²SCAN, with Löwdin's projections of the states", "program": "our DFT code", "known_error": "In our tests on 61 crystals, our DFT code and VASP agreed within 0.05 eV on a centre and 1 point on a share nine times in ten, but another choice of orbitals often changes a share by 10 to 60% of itself, and typically moves a centre by 0.1 eV, or by 0.3 for an early metal's d and 0.7 for a metal's p."}, "notes": ["Our DFT code projects the states on free atoms' orbitals, made orthogonal by Löwdin's method, and our own script averages over energy, so counts and shares are approximate.", "A shell's centre is the mean energy of the middle 80% of its filled states, over all its element's atoms, and its marks are the means around their 10% and 90% points. Its count includes its share of the bonds, so a formally empty shell has one too.", "Energies are from the Fermi level, and states are counted down to −12 eV, or −17 for Ge 4s and Ge 4p. A shell may have gaps between its marks, so its centre is a mean and needn't be a level. Weight in a distant band can pull a mark far out, and the centre too.", "Densities of states are of both spins, and are converged to about 5%, except beside narrow peaks and in dips. Those at the Fermi level are averaged over about 0.1 eV, so beside a steep edge they take in its tail.", "The rest of the states lies in shells that aren't named, such as most elements' outer s, or in no orbital, as between the atoms. Most metals' empty p shells aren't projected on, so their neighbours' counts and shares take in part of that weight.", "The empty d shell of Ca is projected on for the shares, and not for the counts.", "The d shell of Ca is wide enough to take in part of the neighbours' states, so its weight at the Fermi level can be too high.", "These states are calculated without spin–orbit coupling, which would split Ir 5d and Pt 5d."], "structure": {"cell": {"a": 6.956, "b": 4.116, "c": 10.781}, "sites": [["Ca", "2a", 0, 0, 0], ["Ca", "2b", 0.5, 0, 0.1388], ["Ir", "2a", 0, 0, 0.2755], ["Pt", "2b", 0.5, 0, 0.8629], ["Ge", "4c", 0.1986, 0, 0.7183], ["Ge", "4c", 0.2936, 0, 0.4186]], "relaxed_in": "r²SCAN", "starting_structure": "a calculated one from the Open Quantum Materials Database"}, "values": {"filled_shells": {"Ir 5d": {"electrons_per_atom": 8.2, "centre_eV": -3.07, "lower_mark_eV": -5.5, "upper_mark_eV": -1.1}, "Pt 5d": {"electrons_per_atom": 9.0, "centre_eV": -4.09, "lower_mark_eV": -6.0, "upper_mark_eV": -2.1}, "Ge 4s": {"electrons_per_atom": 1.6, "centre_eV": -8.68, "lower_mark_eV": -11.2, "upper_mark_eV": -2.6}, "Ge 4p": {"electrons_per_atom": 3.0, "centre_eV": -3.44, "lower_mark_eV": -7.2, "upper_mark_eV": -0.7}}, "states_at_the_fermi_level_per_eV_per_atom": 0.35, "mean_states_per_eV_per_atom_in_ranges_from_the_fermi_level": {"−1.5 to 0 eV": 0.44, "−0.3 to 0 eV": 0.37, "0 to 0.3 eV": 0.33, "0 to 1.5 eV": 0.28}, "shares_at_the_fermi_level_percent": {"Ge 4p": 43, "Ca 3d": 17, "Ir 5d": 16, "Ge 4s": 10, "Pt 5d": 7, "the rest": 7}, "states_at_the_fermi_level_per_eV_per_atom_of_its_element": {"Ca 3d": 0.24, "Ir 5d": 0.45, "Pt 5d": 0.21, "Ge 4s": 0.068, "Ge 4p": 0.3}}, "ground_state": {"method": "r²SCAN", "program": "our DFT code", "energy_above_hull_meV_per_atom": 64, "magnetic_order": "none"}, "notes_on_the_results": {"notes": ["Within 1.5 eV of the Fermi level the density of states, per eV and atom and averaged over about 0.1 eV, is highest (0.54) at the lower end of that range. Within 1.5 eV of the Fermi level it is lowest (0.21) at +1.25 eV."]}, "run_times": {"this_property": ["Our DFT code, r²SCAN single point with density of states, 2 runs (8 atoms, 405 k-points, 2,890-point k-mesh for the density of states): 43 to 51 s each on 16 vCPUs (AMD EPYC).", "Of these, the runs added for the analysis of the shells (methods run: r²SCAN) used 14 vCPU-minutes.", "Of these, the runs added for the analysis of the Fermi level (methods run: r²SCAN) used 11 vCPU-minutes.", "A calculation may also rest on runs that weren't added for it."]}}